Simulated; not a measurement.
{"formula": "GdBiO3", "space_group": "Cm", "property": "band gap", "method": {"name": "HSE06, without phonons or spin–orbit coupling, but for the values that name the coupling", "program": "dft", "known_error": "In our tests on 56 compounds of Tl, Pb or Bi, HSE06 without spin–orbit coupling missed the measured gap by 0.5 eV on average, and was usually too wide."}, "notes": ["Whether the gap is direct is judged in the zone of the magnetic cell, which is twice as large as the crystal's primitive cell and folds its bands.", "That is with the moments along c, and is only an estimate, since a magnet's band edges may be other states in the two methods.", "The remaining notes are on the crystal's structure and ground state.", "r²SCAN can choose the wrong magnetic order, or give one to a crystal that really has none."], "structure": {"cell": {"a": 8.934, "b": 8.694, "c": 4.452, "beta": 89.48}, "sites": [["Gd", "4b", 0, 0.2441, 0], ["Bi", "2a", 0.1872, 0, 0.5162], ["Bi", "2a", 0.7133, 0, 0.64], ["O", "2a", 0.1074, 0, 0.9812], ["O", "2a", 0.4974, 0, 0.856], ["O", "4b", 0.0345, 0.1859, 0.4924], ["O", "4b", 0.2593, 0.3202, 0.9395]], "relaxed_in": "r²SCAN", "starting_structure": "a calculated one from the Alexandria database"}, "values": {"band_gap_eV": 4.13, "gap_type": "indirect", "least_direct_gap_eV": 4.25, "band_gap_with_spin_orbit_eV": 3.95}, "measured": ["Measured on BiGdO3 (fluorite-type cubic, Fm-3m): band gap 2.25 eV (powder, UV-Vis diffuse reflectance)."], "ground_state": {"method": "r²SCAN", "program": "dft", "energy_above_hull_meV_per_atom": 72, "band_gap_eV": 3.38, "band_gap_with_spin_orbit_eV": 3.19, "magnetic_order": "antiferromagnetic"}, "notes_on_the_results": {"notes": ["The gap with spin–orbit coupling is HSE06's, less the 0.18 eV that the coupling takes from the gap in r²SCAN on this structure."]}, "run_times": {"this_property": ["HSE06 single point with band energies (20 atoms, 18 k-points, bands at 4 k-points, spin-polarised): 87 s on 16 vCPUs (AMD EPYC)."]}}